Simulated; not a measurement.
{"title": "Selective deposition: binding and first reactions of Ru(tmm)(CO)₃ [tricarbonyl(trimethylenemethane)ruthenium] on bare Ir(111)", "notation": "A star marks what is bound to the surface. tmm is trimethylenemethane and CO is carbonyl.", "series": [{"series": "Selective deposition: Ru(tmm)(CO)₃ [tricarbonyl(trimethylenemethane)ruthenium] on each surface", "what_changes": "the surface"}, {"series": "Selective deposition: each precursor on bare Ir(111)", "what_changes": "the precursor"}], "method": {"slab": "The slab was cut from the bulk crystal, with 4 atomic layers. The lowest 2 are held at the bulk's places. For this record DFT relaxed all but the 32 held atoms of the slab's 64 (Ir₆₄), in a periodic cell of 10.84 by 10.84 Å at 120° (1.02 nm²) that is 27.5 Å high.", "dft": "Plane-wave PAW DFT, with a cutoff of 570 eV (around which the plane waves fade out), a 3×3 mesh of k-points shifted from Γ by 0.5 and 0.5 of a step, Gaussian smearing of 0.2 eV and a dipole correction. Each gas is one molecule in a box, at the same cutoff. Structures were converged on r²SCAN+rVV10's own forces, to 0.03 eV/Å unless a doubt says otherwise, by our optimiser, in which a learned potential only chooses the next point. Each energy is then a single point with a search for lower electronic states, magnetic ones included. The values in optB88-vdW, rev-vdW-DF2 and RPBE are such single points on r²SCAN+rVV10's structures, and not those methods' own minima or saddles. RPBE has no dispersion term, so can put a state that dispersion binds, as it does a large adsorbed molecule, far too high.", "search_for_poses": "Poses of the whole molecule were proposed by the learned potential PET-MAD-S 1.6.0 and another learned potential, from 240 starts and by brief heating. DFT relaxed 7 of the lowest. The bound state is the lowest that stayed whole, of those and of the reactions' own starts, and a lower one may exist.", "search_for_reactions": "The sorts of reaction were chosen by rule, from the molecule's groups and the face's sites. Each was searched with the potential PET-MAD (PET-MAD-S 1.6, learned from r²SCAN without spin), with D3(BJ) added, from many docked starts at a few sites of each kind and from the lowest poses, by climbing from half-made bonds and by driving them. DFT followed the likeliest paths of the likeliest sorts, going by their tops and by how firmly their products are held. A product is its own path's, and a lower one may lie at another site. A saddle has a negative curvature in DFT, and was followed down on both sides. No barrier was searched for between the gas, the bound state and a path's own start. A lower path, or another reaction altogether, may exist.", "warnings": "The optimiser's points go through the program's interface for dynamics, which can warn of a trajectory's energy whenever the search jumps to an unrelated structure. A real change of electronic state at a given structure shows against its single point, and is then listed as a doubt.", "states": "All of these are r²SCAN+rVV10's, unless a key names another method. An atom's number is its place in the cell, and a bonded neighbour is any atom within about 1.3 times the sum of the covalent radii, which at a saddle can be a mere contact. Energies count from the surface before the step, with any arriving gas far away. An imaginary wavenumber is from DFT's curvature along a direction that the optimiser's model gave, so its size is a lower limit. Where a molecule has no bound empty level, its LUMO is a state of its box. A d band's centre is taken from 10 eV below the Fermi level to 5 eV above. The dipole is the whole cell's, and is positive where its positive end is on top. Lists of vibrations hold the other atoms still, and so can give a smaller imaginary one. Positions are those of the molecule and the atoms that hold it, with the vacuum along +z."}, "known_errors": ["This method's transition states missed our check against measurements: r²SCAN+rVV10 put 18 of 19, mostly of small molecules on silicon and metals, lower against the gas than experiments do, and was off by 0.38 eV on average (76% of their mean size, or 3.7 decades in a rate at 250 °C), and rev-vdW-DF2 by 0.30 eV (59%). A second check judged r²SCAN+rVV10's mean errors by pass marks that we fixed beforehand. Its measurements are mostly of small molecules, and its desorptions mostly of weakly bound ones, near 200 K. The 55 free-energy barriers to desorption from metals were 22% off, mostly too high, which passes, but is no better than guessing one value for all (rev-vdW-DF2 was 30% off, mostly too low, and misses). Without Au and Ag r²SCAN+rVV10's error is 32%, which would miss. The 31 on bare oxides and graphite were 18% off, which passes (rev-vdW-DF2 was 29% off, and misses). The 20 prefactors of desorption were 1.5 decades off, mostly too high, which only just passes, but is no better than guessing one value for all. The 16 free-energy barriers to a first reaction on metals were 26% off, mostly too low, which misses (rev-vdW-DF2 was 26% off, mostly too low, and misses). The 14 free-energy barriers to a layer's decomposition on metals were 51% off, mostly too high, which misses, and is no better than guessing one value for all (rev-vdW-DF2 was 50% off, and misses). The worst was four times too high, in a perfect layer that left its fragments no free site, and 3 more layers gave no value. The 10 chances that a precursor reacts at a collision were 4.2 decades off, too high in 8, which misses, and is no better than guessing one value for all (rev-vdW-DF2 was 4.0 decades off, too high in 8, and misses). About half of those references are our estimates from the dose that saturates a face, whereas the calculation is for its best site. The 12 chances that H₂ or CH₄ reacts at a collision with a metal were 1.6 decades off, too high in 12, which passes (rev-vdW-DF2 was 1.0 decades off, too high in 10, and passes). The 43 full layers' densities were 27% off, which misses. On metals the outcome was right for 42 of 43 molecules that react on heating, and 18 of 27 that leave whole, which misses. Another 5 of its slowest cases hadn't ended. No rate was checked for a precursor of Mo, Ru or Hf, on a native oxide, or for any precursor on a layer.", "In r²SCAN+rVV10, 39 bound states moved by 0.02 eV on average (1% of the binding), and by 0.2 eV at most. The tops of 34 fastest reactions moved by 0.11 eV (11% of the barrier): four were lower by 0.1 to 0.5 eV, and three were higher, the worst by 0.8 and 1.2 eV. Once a slower reaction's top fell by 0.5 eV, which made it the fastest. Both searches share their potentials and their rules for sites, so they can miss the same path.", "Outside the rates, energies are electronic ones, extrapolated to no smearing, with no zero-point, thermal or entropy terms and no spin–orbit coupling. They hold for this slab and coverage, and the slab's size wasn't varied for this case.", "The face is one ideal slab, without steps, defects or impurities other than any that its description names, and it carries one such molecule in each cell.", "These are calculated steps on ideal slabs, and no forecast of whether or where a film grows, even where the methods agree. A rule that we built on such steps called 22 of 50 published cases of selective deposition rightly (44%), where always saying “no selectivity” gets 25."], "doubts": ["Some of these results are doubtful; see the notes after them."], "binding": {"value": {"quantity": "adsorption energy, which is negative where it binds. With its sign turned it's the barrier to desorption, if none lies in the way of adsorption", "eV": {"r²SCAN+rVV10": -3.61, "optB88-vdW": -2.95, "rev-vdW-DF2": -2.99, "RPBE": -0.8}, "agreement": "The slab's 3 methods with dispersion agree on the sign, and span 0.66 eV, or 18% of r²SCAN+rVV10's value. RPBE, without dispersion, has the same sign as r²SCAN+rVV10."}, "relaxed_poses_above_the_lowest_in_r²SCAN+rVV10_eV": "0.00, 0.33, 0.34, 0.47, 0.50 (it reacted), 0.53 (it reacted), 0.63 (it reacted). These are the relaxations' own energies, before any search for a lower magnetic state.", "held_by": "4 bonds between its C and the face's Ir and 3 bonds between its Ru and the face's Ir", "shortest_distances_Å": {"its C to the face's Ir": 1.99, "its Ru to the face's Ir": 2.65}, "its_most_stretched_bond": "Ru–C, by 76%", "states": {"the surface alone": {"bonded_neighbours_Å": {"Ir49": "9 Ir at 2.68 to 2.71", "Ir53": "9 Ir at 2.68 to 2.71"}, "bader_charges_e": {"Ir49": -0.07, "Ir53": -0.07}, "work_function_eV": 5.63, "d_band_centres_from_the_fermi_level_eV": {"Ir49": -2.39, "Ir53": -2.39}, "dipole_e_Å": 0.01}, "the free molecule": {"bonded_neighbours_Å": {"Ru65": "C78 1.91, C76 1.91, C80 1.91, C67 2.08, C66 2.24, C69 2.24, C68 2.24", "C76": "O77 1.14, Ru65 1.91", "C78": "O79 1.14, Ru65 1.91"}, "bader_charges_e": {"Ru65": 0.9, "C76": 1.01, "C78": 1.01}, "homo_lumo_gap_eV": {"r²SCAN+rVV10": 5.03}}, "the bound molecule": {"bonded_neighbours_Å": {"Ir49": "C76 1.99, 9 Ir at 2.69 to 2.81, Ru65 2.77", "Ir53": "C78 1.99, 9 Ir at 2.69 to 2.81, Ru65 2.77", "Ru65": "C80 1.89, C78 2.03, C76 2.03, C69 2.21, Ir52 2.65, Ir49 2.77, Ir53 2.77", "C76": "O77 1.18, Ir49 1.99, Ru65 2.03", "C78": "O79 1.18, Ir53 1.99, Ru65 2.03"}, "bader_charges_e": {"Ir49": 0.04, "Ir53": 0.04, "Ru65": 0.69, "C76": 0.85, "C78": 0.85, "sum over the atoms from the gas": -0.24}, "work_function_eV": 5.24, "dipole_e_Å": 0.22}}, "vibrations": {"method": "r²SCAN+rVV10, harmonic, with imaginary wavenumbers written as negative", "moving_atoms": "C7H6O3Ru", "zero_point_energy_less_the_reactants_eV": -0.04, "wavenumbers_per_cm": [3125, 3112, 3110, 3045, 3021, 3014, 2070, 1806, 1797, 1471, 1462, 1439, 1328, 1323, 1099, 1090, 1062, 1049, 1016, 909, 861, 773, 728, 674, 666, 575, 544, 525, 503, 474, 464, 442, 433, 432, 409, 404, 379, 351, 311, 261, 254, 164, 133, 132, 110, 103, 94, 62, 57, 53, 36]}, "positions_Å": "Ir49 -0.05 6.29 12.73; Ir51 2.72 1.58 12.66; Ir52 1.35 3.92 12.59; Ir53 2.76 6.29 12.73; Ir63 -0.01 1.58 12.66; Ru65 1.35 5.25 14.88; C66 2.61 1.51 14.79; C67 1.35 2.17 15.16; C68 0.10 1.51 14.79; C69 1.36 3.33 15.98; H70 3.49 1.98 15.23; H71 2.58 0.44 15.02; H72 -0.78 1.98 15.23; H73 0.13 0.45 15.03; H74 0.45 3.43 16.57; H75 2.27 3.43 16.57; C76 -0.27 6.45 14.70; O77 -1.02 6.96 15.45; C78 2.99 6.43 14.70; O79 3.75 6.93 15.45; C80 1.35 5.93 16.65; O81 1.35 6.35 17.71"}, "reactions": [{"sort": "scission of one of its C–H bonds", "equation": "Ru(tmm)(CO)₃ → C₇H₅O₃Ru* + H*, by C–H scission", "reacting_bonds": {"where_the_path's_search_began": "at a C bonded to one C, two H and one Ru, with the molecule's H brought to an Ir atom bonded to nine Ir, and its C to an Ir atom bonded to nine Ir", "bonds_to_break": ["C68–H73"], "pairs_that_the_search_drew_together": ["H73–Ir64", "C68–Ir52"]}, "outcome": "One saddle was found on the path.", "values": [{"quantity": "barrier, from the bound molecule to the highest saddle", "eV": {"r²SCAN+rVV10": 0.63, "optB88-vdW": 0.86, "rev-vdW-DF2": 0.7, "RPBE": 0.82}, "agreement": "The slab's 3 methods with dispersion span 0.23 eV, or 37% of r²SCAN+rVV10's value."}, {"quantity": "energy of the highest saddle, from the reactants apart", "eV": {"r²SCAN+rVV10": -2.98, "optB88-vdW": -2.09, "rev-vdW-DF2": -2.28, "RPBE": 0.01}, "agreement": "The slab's 3 methods with dispersion agree on the sign, and span 0.89 eV, or 30% of r²SCAN+rVV10's value."}, {"quantity": "reaction energy with all the products on the surface, from the reactants apart", "eV": {"r²SCAN+rVV10": -3.47, "optB88-vdW": -2.57, "rev-vdW-DF2": -2.75, "RPBE": -0.47}, "agreement": "The slab's 3 methods with dispersion agree on the sign, and span 0.90 eV, or 26% of r²SCAN+rVV10's value. RPBE, without dispersion, has the same sign as r²SCAN+rVV10."}], "states": [{"state": "the path's start", "is": "a minimum", "energy_eV": -3.02, "lengths_Å": {"C68–H73": 1.2, "H73–Ir64": 3.38, "C68–Ir52": 2.27}, "bonded_neighbours_Å": {"Ir52": "C68 2.27, C67 2.42, 9 Ir at 2.70 to 2.86, Ru65 2.78", "Ir64": "9 Ir at 2.62 to 2.81", "C68": "H72 1.09, H73 1.20, C67 1.44, Ir63 2.19, Ir52 2.27", "H73": "C68 1.20, Ir63 1.81"}, "bader_charges_e": {"Ir52": -0.05, "Ir64": -0.05, "C68": -0.24, "H73": 0.05, "sum over the atoms from the gas": -0.36}, "work_function_eV": 5.16, "dipole_e_Å": 0.27, "other_bonds_since_the_reactants": "Ir49–Ru65, Ir49–C76, Ir51–C66, Ir52–Ru65, Ir52–C67, Ir53–Ru65, Ir53–C78, Ir63–C68 and 1 more formed, and Ru65–C66, Ru65–C67 and Ru65–C68 parted"}, {"state": "the saddle", "is": "a saddle", "energy_eV": -2.98, "lengths_Å": {"C68–H73": 1.41, "H73–Ir64": 3.43, "C68–Ir52": 2.23}, "imaginary_wavenumber_per_cm": 585, "bonded_neighbours_Å": {"Ir52": "C68 2.23, C67 2.49, 9 Ir at 2.72 to 2.82, Ru65 2.78", "Ir64": "9 Ir at 2.62 to 2.80", "C68": "H72 1.09, C67 1.43, Ir63 2.08, Ir52 2.23", "H73": "Ir63 1.66"}, "bader_charges_e": {"Ir52": -0.06, "Ir64": -0.05, "C68": -0.26, "H73": 0.05, "sum over the atoms from the gas": -0.37}, "work_function_eV": 5.15, "dipole_e_Å": 0.27, "other_bonds_since_the_reactants": "Ir49–Ru65, Ir49–C76, Ir51–C66, Ir52–Ru65, Ir52–C67, Ir53–Ru65, Ir53–C78, Ir63–C68 and 1 more formed, and Ru65–C66, Ru65–C67 and Ru65–C68 parted"}, {"state": "the path's end", "is": "a minimum", "energy_eV": -3.47, "lengths_Å": {"C68–H73": 2.61, "H73–Ir64": 3.75, "C68–Ir52": 2.19}, "bonded_neighbours_Å": {"Ir52": "C68 2.19, 9 Ir at 2.68 to 2.80, Ru65 2.77", "Ir64": "9 Ir at 2.61 to 2.79", "C68": "H72 1.10, C67 1.43, Ir63 2.02, Ir52 2.19", "H73": "Ir63 1.74, Ir58 1.82"}, "bader_charges_e": {"Ir52": -0.07, "Ir64": -0.03, "C68": -0.27, "H73": -0.09, "sum over the atoms from the gas": -0.51}, "work_function_eV": 5.21, "dipole_e_Å": 0.24, "other_bonds_since_the_reactants": "Ir49–Ru65, Ir49–C76, Ir51–C66, Ir52–Ru65, Ir53–Ru65, Ir53–C78, Ir58–H73, Ir63–C68 and 1 more formed, and Ru65–C66, Ru65–C67 and Ru65–C68 parted"}], "vibrations_at_its_top": {"method": "r²SCAN+rVV10, harmonic, with imaginary wavenumbers written as negative", "moving_atoms": "C7H6IrO3Ru", "zero_point_energy_less_the_reactants_eV": -0.19, "wavenumbers_per_cm": [3129, 3089, 3049, 3026, 2988, 2064, 1950, 1810, 1775, 1446, 1427, 1349, 1305, 1176, 1101, 1063, 1042, 1008, 967, 863, 731, 690, 654, 625, 602, 580, 557, 512, 508, 496, 471, 446, 442, 431, 407, 371, 363, 285, 264, 259, 241, 188, 162, 142, 133, 124, 106, 101, 91, 63, 57, 51, 37, -588]}, "positions_Å": {"the saddle": "Ir49 -0.06 6.31 12.77; Ir51 2.75 1.57 12.63; Ir52 1.35 3.89 12.76; Ir53 2.76 6.30 12.70; Ir63 -0.02 1.54 12.69; Ir64 -1.43 3.94 12.54; Ru65 1.47 5.55 14.98; C66 2.63 1.82 14.72; C67 1.59 2.83 15.01; C68 0.32 2.72 14.36; C69 1.71 3.77 16.11; H70 3.59 2.09 15.16; H71 2.31 0.85 15.12; H72 -0.51 3.20 14.88; H73 -0.06 1.36 14.34; H74 0.86 3.74 16.79; H75 2.66 3.73 16.64; C76 -0.34 6.49 14.71; O77 -1.16 6.86 15.47; C78 3.07 6.71 14.64; O79 3.83 7.32 15.30; C80 1.45 6.39 16.66; O81 1.45 6.93 17.67", "the path's end": "Ir49 -0.05 6.31 12.77; Ir51 2.75 1.58 12.65; Ir52 1.33 3.90 12.70; Ir53 2.76 6.30 12.71; Ir58 4.07 8.64 12.58; Ir63 0.00 1.57 12.71; Ir64 -1.43 3.95 12.54; Ru65 1.47 5.45 15.00; C66 2.64 1.83 14.73; C67 1.56 2.79 15.06; C68 0.35 2.77 14.30; C69 1.62 3.66 16.20; H70 3.59 2.12 15.18; H71 2.35 0.85 15.13; H72 -0.51 3.21 14.82; H73 -0.80 0.48 13.80; H74 0.71 3.71 16.79; H75 2.52 3.61 16.81; C76 -0.30 6.49 14.71; O77 -1.09 6.89 15.49; C78 3.12 6.52 14.67; O79 3.95 6.99 15.36; C80 1.48 6.31 16.65; O81 1.50 6.86 17.66"}}, {"sort": "scission of its Ru–CO bond", "equation": "Ru(tmm)(CO)₃ → Ru(tmm)(CO)₂* + CO*", "reacting_bonds": {"where_the_path's_search_began": "over one Ir atom", "bonds_to_break": ["Ru65–C76"], "pairs_that_the_search_drew_together": ["Ru65–Ir52", "C76–Ir52"]}, "outcome": "One saddle was found on the path. The product has a lower form, which a learned potential found and DFT relaxed, and the way to it wasn't calculated. The reaction energy is that form's.", "values": [{"quantity": "barrier, from the bound molecule to the highest saddle", "eV": {"r²SCAN+rVV10": 0.4, "optB88-vdW": 0.49, "rev-vdW-DF2": 0.45, "RPBE": 0.35}, "agreement": "The slab's 3 methods with dispersion span 0.09 eV, or 22% of r²SCAN+rVV10's value."}, {"quantity": "energy of the highest saddle, from the reactants apart", "eV": {"r²SCAN+rVV10": -3.21, "optB88-vdW": -2.46, "rev-vdW-DF2": -2.54, "RPBE": -0.46}, "agreement": "The slab's 3 methods with dispersion agree on the sign, and span 0.75 eV, or 23% of r²SCAN+rVV10's value. RPBE, without dispersion, has the same sign as r²SCAN+rVV10."}, {"quantity": "reaction energy with all the products on the surface, from the reactants apart", "eV": {"r²SCAN+rVV10": -4.26, "optB88-vdW": -3.59, "rev-vdW-DF2": -3.61, "RPBE": -1.67}, "agreement": "The slab's 3 methods with dispersion agree on the sign, and span 0.67 eV, or 16% of r²SCAN+rVV10's value. RPBE, without dispersion, has the same sign as r²SCAN+rVV10."}], "states": [{"state": "the saddle", "is": "a saddle", "energy_eV": -3.21, "lengths_Å": {"Ru65–C76": 2.91, "Ru65–Ir52": 2.82, "C76–Ir52": 1.86}, "imaginary_wavenumber_per_cm": 72, "bonded_neighbours_Å": {"Ir52": "C76 1.86, 9 Ir at 2.74 to 2.87, Ru65 2.82", "Ru65": "C78 2.02, C80 2.02, C67 2.09, C66 2.23, C68 2.23, C69 2.24, Ir53 2.71, Ir56 2.71, Ir52 2.82", "C76": "O77 1.16, Ir52 1.86"}, "bader_charges_e": {"Ir52": 0.04, "Ru65": 0.72, "C76": 0.92, "sum over the atoms from the gas": -0.28}, "work_function_eV": 4.93, "dipole_e_Å": 0.4, "other_bonds_since_the_reactants": "Ir53–Ru65, Ir53–C80, Ir56–Ru65 and Ir56–C78 formed"}, {"state": "the settled product", "bonded_neighbours_Å": {"Ir52": "Ru65 2.59, 9 Ir at 2.66 to 2.80", "Ru65": "C78 2.01, C80 2.01, C67 2.09, C66 2.23, C68 2.23, C69 2.27, Ir52 2.59, Ir56 2.69, Ir53 2.69", "C76": "O77 1.15, Ir59 1.83"}, "bader_charges_e": {"Ir52": -0.15, "Ru65": 0.71, "C76": 1.05}, "work_function_eV": 5.11, "dipole_e_Å": 0.3}]}], "other_sorts_that_were_searched": [{"sort": "scission of its Ru–tmm bond", "equation": "Ru(tmm)(CO)₃ → Ru(CO)₃* + tmm*", "outcome": "The potential ranked it behind those above, so DFT didn't follow it."}], "rates": {"about": "Rates are by transition-state theory, from each named method's energies on r²SCAN+rVV10's structures, with a value for each temperature. The spread is the range of the methods' logarithms. rev-vdW-DF2 and optB88-vdW are close kin, so their agreement shows little. Gases are ideal, with their translation, rigid rotation, symmetry number and spin. Calculated vibrations are r²SCAN+rVV10's harmonic ones, of the whole molecule and of the surface's light atoms that it engages. A small imaginary one counts as real, and any under 50 cm⁻¹ is raised to that. Estimated vibrations come from a rule of ours, which turns a gas's rigid motions into soft vibrations and is fitted to calculated ones, so their prefactors are only typical ones. On 919 calculated states, most of them outside that fit, it misses the free energy's thermal part by 12% on average (about 13-fold in a rate at 280 °C), and by far more with bulky ligands, so it's shifted to match a like calculated state where there is one. Every site is taken to cover 0.2 nm², to match the calculated one, to ignore its neighbours and to trap each molecule that strikes it while it's empty. Desorption follows from that by detailed balance. “At once” marks a constant over kT/h, about 10¹³ s⁻¹, where this theory fails and no spread is given. A reaction's rate is how fast an unreacted site is converted for good, if that were its only reaction. A product can fall back until its by-product leaves, or until a further step uses it up, which is assumed to take a second. Only the time that a site spends unreacted is counted, so a rate can exceed that step's. An H atom that splits off an arriving molecule on a metal is assumed not to return. The rate includes the wait for a molecule, so it can't exceed the collisions, and methods that all reach that limit may still differ on the barrier. Tunnelling, other conformers and a weakly bound molecule's free gliding are left out, so the spread isn't the whole error. These are single steps on an ideal face, and not rates of growth.", "celsius": [150, 250, 350, 450], "gas_pressure_Pa": 10, "log10_collisions_with_a_site_per_second": [4.2, 4.2, 4.1, 4.1], "the_whole_molecule": {"vibrations": "calculated", "entropy_of_adsorption_J_per_mol_K_at_250_C_and_1_bar": -206, "desorption": {"log10_prefactor_per_second_at_250_C": 18.7, "arrhenius_activation_energy_eV_at_250_C": {"r²SCAN+rVV10": 3.57, "rev-vdW-DF2": 2.95, "optB88-vdW": 2.92}, "log10_rate_constant_per_second": {"r²SCAN+rVV10": [-23.9, -15.7, -10.2, -6.2], "rev-vdW-DF2": [-16.5, -9.7, -5.2, -1.9], "optB88-vdW": [-16.1, -9.4, -4.9, -1.7], "spread": [7.8, 6.3, 5.3, 4.5]}}, "log10_share_of_sites_taken_if_it_did_not_react": {"r²SCAN+rVV10": [0.0, 0.0, 0.0, 0.0], "rev-vdW-DF2": [0.0, 0.0, 0.0, 0.0], "optB88-vdW": [0.0, 0.0, 0.0, 0.0], "spread": [0.0, 0.0, 0.0, 0.0]}}, "reactions": [{"equation": "Ru(tmm)(CO)₃ → C₇H₅O₃Ru* + H*, by C–H scission", "note": "By r²SCAN+rVV10 at 150 °C its H could return within a second, so its rate holds only if that H is carried off.", "vibrations": "calculated and estimated", "over_its_transition_state_from_the_bound_molecule": {"log10_prefactor_per_second_at_250_C": 13.0, "arrhenius_activation_energy_eV_at_250_C": {"r²SCAN+rVV10": 0.51, "rev-vdW-DF2": 0.59, "optB88-vdW": 0.75}, "log10_rate_constant_per_second": {"r²SCAN+rVV10": [6.9, 8.0, 8.8, 9.4], "rev-vdW-DF2": [6.0, 7.3, 8.2, 8.9], "optB88-vdW": [4.1, 5.8, 6.9, 7.8], "spread": [2.8, 2.2, 1.9, 1.6]}}, "log10_reverse_rate_constant_per_second": {"r²SCAN+rVV10": [8.5, 9.3, 9.9, 10.3], "rev-vdW-DF2": [8.8, 9.6, 10.1, 10.5], "optB88-vdW": [8.6, 9.4, 10.0, 10.4], "spread": [0.3, 0.3, 0.2, 0.2]}, "log10_chance_that_a_colliding_molecule_reacts_before_it_leaves": {"r²SCAN+rVV10": [0.0, 0.0, 0.0, 0.0], "rev-vdW-DF2": [0.0, 0.0, 0.0, 0.0], "optB88-vdW": [0.0, 0.0, 0.0, 0.0], "spread": [0.0, 0.0, 0.0, 0.0]}, "log10_rate_per_site_per_second_if_it_were_the_only_reaction": {"r²SCAN+rVV10": [4.2, 4.2, 4.1, 4.1], "rev-vdW-DF2": [4.2, 4.2, 4.1, 4.1], "optB88-vdW": [3.9, 4.2, 4.1, 4.1], "spread": [0.3, 0.0, 0.0, 0.0]}}, {"equation": "Ru(tmm)(CO)₃ → Ru(tmm)(CO)₂* + CO*", "vibrations": "calculated", "over_its_transition_state_from_the_bound_molecule": {"log10_prefactor_per_second_at_250_C": 11.8, "log10_rate_constant_per_second": {"r²SCAN+rVV10": [6.3, 7.4, 8.1, 8.6], "rev-vdW-DF2": [5.7, 6.9, 7.7, 8.2], "optB88-vdW": [5.2, 6.5, 7.3, 7.9], "spread": [1.1, 0.9, 0.8, 0.7]}}, "log10_rate_per_site_per_second_if_it_were_the_only_reaction": {"r²SCAN+rVV10": [4.2, 4.2, 4.1, 3.9], "rev-vdW-DF2": [4.2, 4.2, 4.0, 3.8], "optB88-vdW": [4.2, 4.2, 4.1, 3.8], "spread": [0.0, 0.0, 0.1, 0.1]}}]}, "notes_on_the_results": {"doubts": ["The bound molecule has a bond far longer than in the gas (Ru–C, by 76%), so it's only loosely called whole. Its binding, and the barriers that count from it, are those of a molecule that has already opened or partly come apart."]}, "run_times": ["placing of the adsorbate's starts, by geometry alone: 4 s on 4 vCPUs (AMD EPYC).", "relaxations with a learned potential, and not DFT, 2 runs (81 atoms): 2 to 32 s each on one shared H100.", "anneals by molecular dynamics, and relaxations with a learned potential, and not DFT, 3 runs (81 atoms): 28 to 67 s each on one shared H100.", "search for poses with the learned potential PET-MAD-S 1.6.0 and D3 (81 atoms): 660 s on 16 vCPUs (Intel Xeon).", "r²SCAN+rVV10 relaxation, with the learned potential PET-MAD choosing the steps, 9 runs (64 to 81 atoms): 92 to 1,265 s each on 16 vCPUs (AMD EPYC, Intel Xeon).", "r²SCAN+rVV10 single point, with a search for lower electronic states, 10 runs (64 to 81 atoms): 586 to 2,908 s each on 16 vCPUs (AMD EPYC, Intel Xeon).", "r²SCAN+rVV10 relaxation of a molecule in the DFT code, with the learned potential PET-MAD choosing the steps (17 atoms): 77 s on 8 vCPUs (AMD EPYC).", "r²SCAN+rVV10 single point of a molecule in the DFT code, with a search for lower electronic states (17 atoms): 88 s on 8 vCPUs (AMD EPYC).", "search for the step's paths with the learned potential PET-MAD and D3(BJ), 3 runs (81 atoms): 1,075 to 4,031 s each on 16 vCPUs (Intel Xeon).", "r²SCAN+rVV10 search for saddles and their ends in the DFT code, with the learned potential PET-MAD choosing the steps, 2 runs (81 atoms): 8,596 to 8,643 s each on 32 vCPUs (Intel Xeon).", "rev-vdW-DF2 single point of a molecule in the DFT code, with a search for lower electronic states (17 atoms): 53 s on 8 vCPUs (Intel Xeon).", "optB88-vdW single point of a molecule in the DFT code, with a search for lower electronic states (17 atoms): 62 s on 8 vCPUs (Intel Xeon).", "RPBE single point of a molecule in the DFT code, with a search for lower electronic states (17 atoms): 55 s on 8 vCPUs (Intel Xeon).", "rev-vdW-DF2 single point, with a search for lower electronic states, 3 runs (64 to 81 atoms): 285 to 2,994 s each on 16 vCPUs (AMD EPYC, Intel Xeon).", "optB88-vdW single point, with a search for lower electronic states, 3 runs (64 to 81 atoms): 294 to 1,515 s each on 16 vCPUs (AMD EPYC, Intel Xeon).", "RPBE single point, with a search for lower electronic states, 3 runs (64 to 81 atoms): 264 to 492 s each on 16 vCPUs (AMD EPYC, Intel Xeon).", "rev-vdW-DF2 single points on 3 structures in the DFT code, with a search for lower electronic states, 2 runs (81 atoms): 1,878 to 2,459 s each on 16 vCPUs (AMD EPYC, Intel Xeon).", "optB88-vdW single points on 3 structures in the DFT code, with a search for lower electronic states, 2 runs (81 atoms): 1,891 to 5,251 s each on 16 vCPUs (AMD EPYC, Intel Xeon).", "RPBE single points on 3 structures in the DFT code, with a search for lower electronic states, 2 runs (81 atoms): 1,676 to 3,941 s each on 16 vCPUs (Intel Xeon).", "r²SCAN+rVV10 force constants by finite differences in the DFT code, 9 runs (64 to 81 atoms): 317 to 9,379 s each on 16 vCPUs (AMD EPYC, Intel Xeon).", "r²SCAN+rVV10 force constants by finite differences in the DFT code (17 atoms): 1,204 s on 8 vCPUs (Intel Xeon)."]}